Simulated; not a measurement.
{"subject": "diamond with Sn on 0.781% of the C sites (1.4×10²¹ cm⁻³)", "series": ["Dopants on 0.781% of the C sites of diamond (1.4×10²¹ cm⁻³)", "Sn in diamond"], "host": {"name": "diamond", "space_group": "Fd-3m", "conventional_vectors_ang": {"a": [3.56, 0.0, 0.0], "b": [0.0, 3.56, 0.0], "c": [0.0, 0.0, 3.56]}, "about": "Its lattice was relaxed beforehand in our DFT code, with r²SCAN.", "conduction_edge_at": "0.73 of the way from Γ to X", "valence_edge_at": "Γ"}, "cell": {"about": "One neutral dopant in a periodic cell with the undoped lattice, so the dopants form an ordered array, all of them substitutional, with no pairs, clusters or compensating defects. It doesn't show whether so much can be dissolved, or how much of it would be active in a real sample. In particular, one neutral dopant can't form a negative DX centre by taking another's electron.", "formula": "C127Sn", "nearest_dopants_apart_ang": 10.1, "vectors_ang": [[0.0, 7.119, 7.119], [7.119, 0.0, 7.119], [7.119, 7.119, 0.0]]}, "structure": {"method": "r²SCAN in VASP 6.6.1 (our patched build), on a k-mesh of 3×3×3, through Γ, with our own optimiser. PBEsol first relaxed 6 starts with no symmetry in a cell of 64 atoms: the dopant on its site, with its neighbours moved out or in, with a bond broken in either of two ways, and shaken. r²SCAN then relaxed the lowest few there, each with the symmetry that it nearly had, and the best once more with no symmetry and a bond stretched. The lowest, and up to three others that might be lower at this concentration, were then relaxed in this cell. A form with less symmetry is taken only if it's lower by about 0.03 eV. In r²SCAN, a dopant whose valence differs from the replaced atom's began with a moment, and unless one is given lost it, or was lower without it. A hybrid's own relaxation, which wasn't run, might trap a carrier that this leaves free.", "site": "C site, beside 4 C", "point_group": "-43m", "keeps_the_site's_symmetry": true, "dopant's_move_ang": 0.0, "bonds_ang": ["C 1.872", "C 1.872", "C 1.872", "C 1.872"], "the_replaced_atom's_bonds_ang": ["C 1.541", "C 1.541", "C 1.541", "C 1.541"], "atoms_near_the_dopant_ang": ["Sn 0.000 0.000 0.000", "C -1.081 1.081 1.081", "C 1.081 -1.081 1.081", "C 1.081 1.081 -1.081", "C -1.081 -1.081 -1.081", "C 1.832 1.832 -0.027", "C 1.832 -0.027 1.832", "C 1.832 0.027 -1.832", "C 1.832 -1.832 0.027", "C -1.832 -1.832 -0.027", "C 0.027 -1.832 1.832", "C -1.832 -0.027 -1.832", "C 0.027 1.832 -1.832", "C -0.027 1.832 1.832", "C -1.832 0.027 1.832", "C -1.832 1.832 0.027", "C -0.027 -1.832 -1.832", "C -0.888 -0.888 2.683", "C 0.888 0.888 2.683", "C -0.888 2.683 -0.888", "C -2.683 0.888 -0.888", "C 0.888 2.683 0.888", "C -2.683 -0.888 0.888", "C 2.683 -0.888 -0.888", "C 0.888 -2.683 -0.888", "C 0.888 -0.888 -2.683", "C 2.683 0.888 0.888", "C -0.888 -2.683 0.888", "C -0.888 0.888 -2.683", "C 0.000 0.000 3.569", "C 0.000 3.569 0.000", "C -3.569 0.000 0.000", "C 3.569 0.000 0.000", "C 0.000 -3.569 0.000", "C 0.000 0.000 -3.569", "C 2.701 -0.885 2.701", "C 2.701 2.701 -0.885", "C -2.701 2.701 0.885", "C -2.701 0.885 2.701", "C -0.885 2.701 2.701", "C 2.701 -2.701 0.885", "C 2.701 0.885 -2.701", "C -0.885 -2.701 -2.701", "C 0.885 -2.701 2.701", "C 0.885 2.701 -2.701", "C -2.701 -0.885 -2.701", "C -2.701 -2.701 -0.885"]}, "lattice_strain": {"method": "r²SCAN in VASP 6.6.1 (our patched build): the doped cell's stress, less the undoped cell's and corrected for the plane waves' cutoff and the forces left on its atoms, over the host's stiffness. This is the strain that would free the cell, to first order, averaged over the dopant's orientations. It includes the free carriers' own effect. The bands below are at the undoped lattice, and the gap's further change is the undoped host's under this strain, in r²SCAN.", "known_error": "Against measured lattices, for 17 dopants in Si, Ge, diamond, GaAs, GaSb and two oxides, the median error in the strain over the dopants' density was 0.25 Å³, or 9%, with every sign right, which passed our check. In those oxides, Nb's in SrTiO₃ was 1% too large, and Sn's in In₂O₃ 37% too small. It has no layered host.", "mean_linear_strain_percent": 0.808, "linear_strain_over_the_dopants'_density_ang3": 5.83, "gap's_further_change_eV": -0.056}, "bands": {"method": "Each method is a self-consistent run in VASP 6.6.1 (our patched build) on the structure above, with a Gaussian smearing of 0.08 eV and no spin–orbit coupling. Our own script unfolds its orbitals by projecting them on the host's Bloch states. A doped cell's band edge is where most of the weight of the host's edge state has gone, so the dopant's own states may lie in the gap beyond it. Where the dopant splits degenerate states, an edge or valley is the mean of those that fold onto one k-point of the cell. Changes are from the same cell with no dopant, and an edge's own shift is against the mean potential at the cores of the host's atoms beyond the dopant's neighbours. A share on an atom is that of the weight within all the atoms' spheres. Carriers count as free where over half of their orbital (or 35%, if that gives a whole number of them) lies on the host's few states nearest the edge, or nearly all on its nearest dozen, and the edge itself holds some. Two filled orbitals that share one such state evenly count as one. The plane waves reach 430 eV, with the PAW files C_GW and Sn_d. The array folds host states near the conduction edge onto each other, and the dopant's self-consistent potential mixes them. The scattering potential is the root-mean-square matrix element between those that first become nearly level, about 0.00 eV from the edge and 0.88 Å⁻¹ apart, times the cell's volume. Where a second band is nearly level at the same wavevector, the mean includes the element with it too, which may be zero by symmetry. In the Born approximation the rate of scattering between them goes as its square. It isn't a mobility, and says nothing of scattering between other states. It's left out where the dopant mixes them strongly with further levels.", "known_error": "For 11 isovalent dopants in tetrahedral hosts and In₂O₃, HSE06's change of gap, with the lattice free, always had the measured sign, and a median error of 0.02 eV, or 18% (15 to 34% in the meta-GGAs). It missed our check on the differences between one host's dopants. In our tests on F in ZnO and Al in Si, a cutoff of 620 eV with finer grids moved the meta-GGAs' change of gap, Fermi level and mass by at most 1%. For Al in 54 atoms of Si, a finer k-mesh moved HSE06's by 3%, 1% and under 1%. The array's shape matters. For 147 dopants in two shapes of cell, scaled to one concentration, r²SCAN's change of gap differed by a median of 0.012 eV (28% of it), and for one in ten by over 0.04 eV, or more than its own size.", "HSE06, a screened hybrid": {"k_mesh": "2×2×2, through Γ", "spin": "It was run without spin.", "outcome": "It gives no free carriers.", "undoped_gap_eV": 5.295, "gap_change_eV": -0.433, "conduction_edge": {"shift_eV": -0.017, "weight_kept_percent": 96, "on_the_dopant_percent": 2.7, "split_between": [{"shift_eV": -0.035, "weight_percent": 52}, {"shift_eV": 0.006, "weight_percent": 43}]}, "valence_edge": {"shift_eV": 0.416, "weight_kept_percent": 59, "on_the_dopant_percent": 14.0, "split_between": [{"shift_eV": -0.58, "weight_percent": 38}, {"shift_eV": 0.416, "weight_percent": 59}]}, "gap_between_the_cell's_filled_and_empty_bands_at_the_k_points_run_eV": 4.842, "conduction_band_at_the_level_that_one_electron_for_each_dopant_would_reach": {"slope_over_the_undoped_band's": 0.98, "at_each_pair_of_k_points": [0.98, 0.98], "with_only_the_seven_nearest_put_down_to_the_array": 0.96, "with_the_array's_own_slowing": 0.91, "weight_kept_percent": 81, "on_the_dopant_percent": 1.6, "mostly_in_its_shell": "p", "on_the_replaced_atom_when_undoped_percent": 0.8}, "scattering_potential_for_electrons_eV_ang3": 15.0}, "r²SCAN, a meta-GGA": {"k_mesh": "6×6×6, through Γ", "spin": "It was run without spin.", "outcome": "It gives no free carriers.", "undoped_gap_eV": 4.33, "gap_change_eV": -0.426, "conduction_edge": {"shift_eV": -0.01, "weight_kept_percent": 96, "on_the_dopant_percent": 2.7}, "valence_edge": {"shift_eV": 0.415, "weight_kept_percent": 59, "on_the_dopant_percent": 14.0, "split_between": [{"shift_eV": -0.569, "weight_percent": 38}, {"shift_eV": 0.415, "weight_percent": 59}]}, "gap_between_the_cell's_filled_and_empty_bands_at_the_k_points_run_eV": 3.891, "conduction_band_at_the_level_that_one_electron_for_each_dopant_would_reach": {"slope_over_the_undoped_band's": 0.99, "at_each_pair_of_k_points": [0.99, 0.99], "with_only_the_seven_nearest_put_down_to_the_array": 0.97, "with_the_array's_own_slowing": 0.9, "weight_kept_percent": 84, "on_the_dopant_percent": 1.2, "mostly_in_its_shell": "p", "on_the_replaced_atom_when_undoped_percent": 0.8}, "scattering_potential_for_electrons_eV_ang3": 12.0}, "TASK, a meta-GGA made for band gaps": {"k_mesh": "6×6×6, through Γ", "spin": "It was run without spin.", "outcome": "It gives no free carriers.", "undoped_gap_eV": 4.302, "gap_change_eV": -0.391, "conduction_edge": {"shift_eV": -0.004, "weight_kept_percent": 95, "on_the_dopant_percent": 2.6}, "valence_edge": {"shift_eV": 0.387, "weight_kept_percent": 65, "on_the_dopant_percent": 12.0, "split_between": [{"shift_eV": -0.682, "weight_percent": 32}, {"shift_eV": 0.387, "weight_percent": 65}]}, "gap_between_the_cell's_filled_and_empty_bands_at_the_k_points_run_eV": 3.899, "conduction_band_at_the_level_that_one_electron_for_each_dopant_would_reach": {"slope_over_the_undoped_band's": 0.99, "at_each_pair_of_k_points": [1.0, 0.99], "with_only_the_seven_nearest_put_down_to_the_array": 0.97, "with_the_array's_own_slowing": 0.9, "weight_kept_percent": 84, "on_the_dopant_percent": 1.0, "mostly_in_its_shell": "p", "on_the_replaced_atom_when_undoped_percent": 0.8}, "scattering_potential_for_electrons_eV_ang3": 12.0}, "LAK, a meta-GGA made for gaps and bonding": {"k_mesh": "6×6×6, through Γ", "spin": "It was run without spin.", "outcome": "It gives no free carriers.", "undoped_gap_eV": 4.749, "gap_change_eV": -0.484, "conduction_edge": {"shift_eV": -0.013, "weight_kept_percent": 95, "on_the_dopant_percent": 2.8, "split_between": [{"shift_eV": -0.025, "weight_percent": 69}, {"shift_eV": 0.018, "weight_percent": 27}]}, "valence_edge": {"shift_eV": 0.471, "weight_kept_percent": 55, "on_the_dopant_percent": 16.0, "split_between": [{"shift_eV": -0.547, "weight_percent": 42}, {"shift_eV": 0.471, "weight_percent": 55}]}, "gap_between_the_cell's_filled_and_empty_bands_at_the_k_points_run_eV": 4.253, "conduction_band_at_the_level_that_one_electron_for_each_dopant_would_reach": {"slope_over_the_undoped_band's": 0.99, "at_each_pair_of_k_points": [1.0, 0.99], "with_only_the_seven_nearest_put_down_to_the_array": 0.97, "with_the_array's_own_slowing": 0.9, "weight_kept_percent": 84, "on_the_dopant_percent": 1.1, "mostly_in_its_shell": "p", "on_the_replaced_atom_when_undoped_percent": 0.8}, "scattering_potential_for_electrons_eV_ang3": 14.0}, "agreement": "The methods agree on the number of free carriers. At the undoped lattice the gap narrows in HSE06, r²SCAN, TASK and LAK."}, "run_times": ["PBEsol relaxation of a doped cell in VASP, 6 runs (64 atoms): 93 to 233 s each on 8 vCPUs (AMD EPYC, Intel Xeon).", "r²SCAN relaxation of a doped cell in VASP (64 atoms): 229 s on 8 vCPUs (AMD EPYC).", "r²SCAN relaxation of a doped cell in VASP (64 atoms): 509 s on 32 vCPUs (Intel Xeon).", "r²SCAN relaxation of a doped cell in VASP (128 atoms): 587 s on 16 vCPUs (AMD EPYC).", "r²SCAN stress of the doped cell in VASP (128 atoms): 901 s on 32 vCPUs (AMD EPYC).", "r²SCAN stress of the undoped cell in VASP (128 atoms): 1,058 s on 32 vCPUs (Intel Xeon).", "r²SCAN bands of the doped cell in VASP (128 atoms): 551 s on 32 vCPUs (Intel Xeon).", "r²SCAN bands of the undoped cell in VASP (128 atoms): 765 s on 32 vCPUs (AMD EPYC).", "TASK bands of the doped cell in VASP (128 atoms): 638 s on 32 vCPUs (AMD EPYC).", "TASK bands of the undoped cell in VASP (128 atoms): 752 s on 32 vCPUs (AMD EPYC).", "LAK bands of the doped cell in VASP (128 atoms): 737 s on 32 vCPUs (AMD EPYC).", "LAK bands of the undoped cell in VASP (128 atoms): 535 s on 32 vCPUs (AMD EPYC).", "HSE06 bands of the doped cell in VASP (128 atoms): 3,124 s on 32 vCPUs (AMD EPYC).", "HSE06 bands of the undoped cell in VASP (128 atoms): 3,435 s on 32 vCPUs (AMD EPYC)."]}